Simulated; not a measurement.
{"formula": "NaLiBa2Br6", "space_group": "P2_1/c", "property": "band gap", "method": {"name": "HSE06, without phonons or spin–orbit coupling, but for the values that name the coupling", "program": "dft"}, "notes": ["The change that spin–orbit coupling makes to the gap is from HSE06 made self-consistent with it."], "structure": {"cell": {"a": 7.077, "b": 8.166, "c": 12.566, "beta": 124.34}, "sites": [["Na", "2a", 0, 0, 0], ["Li", "2d", 0.5, 0, 0.5], ["Ba", "4e", 0.2898, 0.1049, 0.7503], ["Br", "4e", 0.1536, 0.0223, 0.2599], ["Br", "4e", 0.2276, 0.6791, 0.0515], ["Br", "4e", 0.3893, 0.1888, 0.0542]], "relaxed_in": "r²SCAN+rVV10", "starting_structure": "a calculated one from the Alexandria database"}, "values": {"band_gap_eV": 5.87, "gap_type": "direct", "valence_top_at": "Γ", "conduction_bottom_at": "Γ", "least_direct_gap_eV": 5.87, "band_gap_with_spin_orbit_eV": 5.71, "least_direct_gap_with_spin_orbit_eV": 5.71}, "ground_state": {"method": "r²SCAN+rVV10", "program": "dft", "energy_above_hull_meV_per_atom": 15, "band_gap_eV": 5.38, "magnetic_order": "none"}, "notes_on_the_results": {"on_the_method": {"known_error": "In our tests on ten ionic halides to which it gave 4 to 6 eV, HSE06 was 1.1 to 2.6 eV narrower than the measured band gap."}}, "run_times": {"this_property": ["HSE06 single point with band energies, 2 runs (20 atoms): 31 s (8 k-points, bands at 5 k-points) and 35 s (12 k-points, bands at 7 k-points) on 16 vCPUs (Intel Xeon).", "r²SCAN+SOC single point with band energies (20 atoms, 12 k-points, with a search for the band edges over many further k-points): 12 s on 16 vCPUs (AMD EPYC).", "HSE06+SOC single point (20 atoms, 8 k-points): 39 s on 16 vCPUs (AMD EPYC).", "r²SCAN single point (20 atoms, 24 k-points): 21 s on 4 vCPUs (Intel Xeon).", "r²SCAN single point (20 atoms, 72 k-points): 14 s on 16 vCPUs (Intel Xeon).", "r²SCAN single point with band energies (20 atoms, 24 k-points, bands at 53 k-points): 18 s on 16 vCPUs (Intel Xeon).", "r²SCAN single point with band energies (20 atoms, 24 k-points, bands at 5 k-points): 25 s on 4 vCPUs (Intel Xeon).", "Together these used 43 vCPU-minutes."]}}